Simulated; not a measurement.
{"formula": "Cu3Mo2O9", "space_group": "Pnma", "property": "surface energy and band edges", "of": {"face": "(0 0 1)", "termination": "O, with O at 0.54 Å and Mo at 1.70 Å beneath it as cut"}, "method": {"name": "r²SCAN on a slab, with HSE06 for the band edges that are marked so", "program": "dft", "known_error": "Magnets with a gap are untested, and on ten faces of other crystals ionisation energies were on average 0.8 eV too low in r²SCAN and 0.4 eV off in HSE06, and up to 1.7 and 1.1 too low."}, "notes": ["The slab was started in the crystal's magnetic order, and no other was tried at the face.", "The band edges are the crystal's own, and leave out the face's states in the gap.", "The moments are sizes, for each element's outermost atoms, however deep those lie. Each is within a sphere whose radius is about 0.4 of its atom's shortest bond, so a change in that bond at the face changes the value by that alone.", "The cut isn't flat, but goes round some atoms.", "The cut breaks 7.5 Cu–O (1.88 to 2.39 Å) bonds per nm², for the two new faces together.", "The slab's atoms weren't shaken in DFT, so any distortion that orders the orbitals at the face may have been missed. In our tests with a U on six faces whose ions have a choice of orbitals, shaking lowered two surface energies, by 12 and 23%.", "The slab is bare and stoichiometric. A learned potential (PET-OMat) chose its cut and starting positions, from which r²SCAN relaxed it, with its middle held. A reconstruction may have been missed.", "The remaining notes are on the crystal's structure and ground state.", "A real form can lie above another if it is made at high pressure or temperature. DFT can also misrank two forms, as r²SCAN puts rutile above anatase, and hcp Co above bcc.", "r²SCAN can choose the wrong magnetic order, or give one to a crystal that really has none."], "caution": "Some of these results are doubtful; see the notes after them.", "values": {"surface_energy_J_per_m2": 0.36, "ionisation_energy_eV": 8.14, "electron_affinity_eV": 6.92, "ionisation_energy_hse06_eV": 9.29, "electron_affinity_hse06_eV": 5.84, "gap_at_face_eV": 1.02, "filled_surface_states_above_valence_top_eV": 0.2, "tensile_surface_stress_averaged_over_directions_N_per_m": 0.7, "outer_atoms_move_out_from_slab_middle_A": {"O": -0.06}, "moment_within_spheres_of_topmost_atoms_μB": {"Cu": 0.64}, "their_moment_within_spheres_in_the_crystal_μB": {"Cu": 0.67}}, "structure": {"cell": {"a": 7.777, "b": 6.835, "c": 14.597}, "sites": [["Cu", "4a", 0, 0, 0], ["Cu", "4c", 0.1561, 0.25, 0.1344], ["Cu", "4c", 0.3023, 0.25, 0.9327], ["Mo", "4c", 0.138, 0.25, 0.3813], ["Mo", "4c", 0.2493, 0.25, 0.6582], ["O", "4c", 0.0435, 0.25, 0.6069], ["O", "4c", 0.0932, 0.25, 0.0066], ["O", "4c", 0.1761, 0.25, 0.2624], ["O", "4c", 0.2232, 0.25, 0.7748], ["O", "4c", 0.4185, 0.25, 0.0976], ["O", "8d", 0.1279, 0.5373, 0.1231], ["O", "8d", 0.2312, 0.0358, 0.4309]], "relaxed_in": "r²SCAN", "starting_structure": "a measured one from the Crystallography Open Database", "slab": {"atoms": 112, "thickness_A": 29.2, "surface_cell": {"a": 6.84, "b": 7.78, "gamma": 90.0}}}, "ground_state": {"method": "r²SCAN", "program": "dft", "energy_above_hull_meV_per_atom": 10, "magnetic_order": "antiferromagnetic"}, "notes_on_the_results": {"notes": ["Relaxing moves O atoms by up to 1.0 Å, so the values are of a face that has rearranged, and may no longer end as it was cut.", "The surface stress isn't converged with thickness: a thinner slab gives 0.9 N/m.", "The remaining notes are on the crystal's structure and ground state.", "Another structure of this formula, one from the Materials Project in space group P-1, lies 7 meV per atom below the crystal.", "In its magnetic order, a distortion shifts atoms by up to 0.01 Å, which is averaged out in the structure that is given.", "Without a U, the gap in r²SCAN of a compound with moments on an open d shell can be several times too narrow."]}, "run_times": {"this_property": ["The learned potential PET-OMat, first guess at the structure, which DFT may not use (56 atoms): 13 s on 4 vCPUs (Intel Xeon).", "The learned potential PET-OMat, screening and relaxations of candidate slabs, 5 runs: from 11 s (at most 96 atoms) to 17 min (at most 200 atoms, 11 faces) on 16 vCPUs, summing to 28 min.", "r²SCAN relaxation in a fixed cell, 5 runs (spin-polarised, cell with vacuum): from 1.8 min (56 atoms, 9 k-points, 9 steps) to 17 min (168 atoms, 8 k-points, 11 steps) on 16 vCPUs (AMD EPYC), summing to 32 min.", "r²SCAN relaxation in a fixed cell (168 atoms, 8 k-points, spin-polarised, cell with vacuum, 7 steps): 7.6 min on 32 vCPUs (AMD EPYC).", "r²SCAN single point, 11 runs (spin-polarised): from 30 s (56 atoms, 4 k-points, cell with vacuum) to 9.5 min (168 atoms, 10 k-points, cell with vacuum) on 16 vCPUs (AMD EPYC), summing to 33 min.", "r²SCAN single point with band energies, 4 runs (spin-polarised): from 28 s (56 atoms, 12 k-points, bands at 1 k-point) to 20 min (168 atoms, 10 k-points, bands at 17 k-points, cell with vacuum) on 16 vCPUs (AMD EPYC), summing to 41 min.", "HSE06 single point with band energies (56 atoms, 8 k-points, bands at 1 k-point, spin-polarised): 2.1 min on 32 vCPUs (AMD EPYC).", "HSE06 single point, 2 runs (spin-polarised, cell with vacuum): 3.0 min (56 atoms, 4 k-points) and 13 min (112 atoms, 3 k-points) on 16 vCPUs (AMD EPYC).", "Together these used 45 vCPU-hours.", "These runs were for 3 cuts of its faces together."]}}